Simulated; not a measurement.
{"formula": "Ba2Au", "space_group": "C2/m", "property": "relaxed structure and formation energy", "method": {"name": "r²SCAN+rVV10", "program": "dft", "known_error": "On layered crystals in our tests, it missed measured formation enthalpies by 0.08 eV per atom and volumes by 1.9% on average. Its competing phases and elements may have used any of our builds. Put on one zero, their energies agreed within 0.13 meV per atom in nine of ten, but about one magnetic run in fifty ended in another state."}, "notes": ["A learned potential took the relaxation's first steps, and DFT finished it. No distortion of lower symmetry was looked for, except any that an order of spins or orbitals brings, so the crystal may be unstable against one.", "In our tests the cohesive energies of 22 transition metals missed by 0.4 eV per atom on average, and a compound carries its elements' errors in proportion.", "The states at the Fermi level are averaged over about 0.1 eV.", "A label such as Ba1 counts that element's sites, in the structure's order.", "The formation energy is relative to bcc Ba and fcc Au."], "caution": "Some of these results are doubtful; see the notes after them.", "structure": {"cell": {"a": 15.868, "b": 4.303, "c": 8.073, "beta": 110.25}, "sites": [["Ba", "4i", 0.0241, 0, 0.25], ["Ba", "4i", 0.2794, 0, 0.2464], ["Au", "4i", 0.386, 0, 0.9569]], "relaxed_in": "r²SCAN+rVV10", "before_relaxation": {"source": "a calculated one from the Alexandria database", "space_group": "C2/m", "cell": {"a": 16.245, "b": 4.405, "c": 8.258, "beta": 112.62}, "sites": [["Ba", "4i", 0.0236, 0, 0.2487], ["Ba", "4i", 0.2793, 0, 0.243], ["Au", "4i", 0.3854, 0, 0.9561]]}}, "values": {"formation_energy_eV_per_atom": -0.522, "cohesive_energy_eV_per_atom": 3.28, "band_gap_eV": 0.0, "states_at_fermi_level_per_eV_per_atom": 0.76, "unenhanced_sommerfeld_coefficient_mJ_per_K2_per_mol_of_atoms": 1.79, "density_g_per_cm3": 6.06, "volume_Å3_per_atom": 43.1, "magnetic_order": "antiferromagnetic", "kind_of_order_is_decided_in_this_method": true, "net_moment_μB_per_formula_unit": 0.0, "dimensions_of_bonding": 2, "is_polar": false, "nearest_neighbours_Å": {"Ba–Au": 3.32}, "neighbours": {"Ba1": "4 Au (2 at 3.33 and 2 at 3.38 Å) and 7 Ba at 3.84 to 4.43 Å", "Ba2": "3 Au (1 at 3.32 and 2 at 3.35 Å) and 7 Ba at 4.06 to 4.43 Å", "Au": "7 Ba at 3.32 to 3.38 Å and 1 Au at 3.44 Å"}, "energy_above_hull_meV_per_atom": null}, "notes_on_the_results": {"notes": ["The energy above the hull has no value, since the competing phases weren't searched for spins that no one atom holds, which could lower them too. Nor were the elements, so the formation energy may be too low.", "The strongest bonds, judged by their lengths, form layers, and the shortest contact between those is Ba–Ba at 4.36 Å.", "The spin density's absolute value adds up to 0.71 μB per formula unit, and the moments within atomic spheres, without their signs, to 0.06. Before it's relaxed, this state lies 4.3 meV per atom below the one without spin, and 4.1 on a finer k-mesh. DFT often gives a metal weak moments that the real one lacks, so this one's may not be real.", "Its bands and formation energy have no values with spin–orbit coupling, since the run with it ended with other moments than the run without, which may or may not be the coupling's doing. Those runs have no gap, with the coupling or without it.", "The Ba–Ba contact of 4.36 Å isn't counted as a bond, but is at most 5% longer than the bonds in Ba metal, so the crystal's bonding may well be three-dimensional after all."]}, "run_times": {"relaxation_and_ground_state": ["The learned potential PET-MAD, first guess at the structure, which DFT may not use (6 atoms): 16 s on 4 vCPUs (AMD EPYC).", "r²SCAN+rVV10 single point, 2 runs (6 atoms): 5 s (128 k-points, light settings) and 12 s (36 k-points, spin-polarised) on 4 vCPUs (AMD EPYC).", "r²SCAN+rVV10 single point, 8 runs (spin-polarised, light settings): from 6 s to 42 s (both of those: 6 atoms, 128 k-points) on 16 vCPUs, summing to 2.3 min.", "r²SCAN+rVV10 relaxation, 3 runs (6 atoms): from 15 s (384 k-points, 7 steps) to 18 s (160 k-points, spin-polarised, 5 steps) on 16 vCPUs (AMD EPYC), summing to 49 s.", "r²SCAN+rVV10 single point, 21 runs: from 13 s (6 atoms, 80 k-points, light settings) to 9.3 min (12 atoms, 192 k-points, spin-polarised) on 4 vCPUs (Intel Xeon), summing to 52 min.", "r²SCAN+rVV10 single point, 3 runs (12 atoms, 432 k-points, spin-polarised): 2.0 to 5.5 min each on 16 vCPUs (Intel Xeon), summing to 12 min.", "r²SCAN+rVV10 relaxation, 2 runs (12 atoms, spin-polarised): 34 s (84 k-points, 6 steps) and 1.7 min (192 k-points, 2 steps) on 16 vCPUs (Intel Xeon).", "r²SCAN+rVV10 single point with band energies (12 atoms, 192 k-points, bands at 141 k-points, spin-polarised): 3.0 min on 16 vCPUs (Intel Xeon).", "r²SCAN+rVV10 single point with density of states (12 atoms, 40 k-points, 320-point k-mesh for the density of states, spin-polarised): 2.0 min on 4 vCPUs (Intel Xeon).", "r²SCAN+rVV10+SOC single point with density of states (12 atoms, 40 k-points, 320-point k-mesh for the density of states): 24 min on 16 vCPUs (Intel Xeon).", "Together these used 16 vCPU-hours."]}}